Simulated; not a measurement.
{"property": "binding of a point defect to a dislocation", "host": "SiC", "host_structure": "4H", "dislocation": "Frank partial of vacancy type", "burgers_vector": "1/4[0001], 2.52 Å long", "line": "⟨11-20⟩", "fault_plane": "(0001)", "core": "Si core", "form": "a bonding that a classical potential proposed, split or spread over 6 Å", "defect": "Al in place of Si", "series": ["Substitutes for Si, and its vacancy, at the Frank partial of vacancy type (Si core) in 4H-SiC, by defect", "Al in place of Si at the dislocations of 4H-SiC, by dislocation"], "definition": "The defect's energy in the perfect crystal less that at its best place found at the core, each over the same cell without it, so that a positive value means attraction. The defect is defined by the atoms added and removed, and may take any shape. The main value has the Fermi level at the middle of each method's own gap, and on each side the charge that HSE06 makes stable there, among those found. The cores' own bands keep their filling.", "cell": "A periodic cell of 720 atoms, 12.3 Å long along the line, has two straight dislocations of opposite sign, joined by a ribbon of Frank stacking fault. Each lies 16 Å from the nearest other, and the cell was strained to cancel its mean stress, except along the line. The two cores are chemically unlike. One dislocation takes the defect.", "method": "Plane-wave PAW DFT in our DFT code, at 0 K, with no vibrations or spin–orbit coupling. Every run has a cutoff of 330 eV (the middle of its fade, and below the program's default for many elements) and Gaussian smearing of 0.01 eV. r²SCAN relaxed the structures, at its own lattice. The values in HSE06 and a dielectric-dependent r²SCAN hybrid (15.1% exact exchange, which is 1/ε∞ in r²SCAN) are single points on those. Each supercell's energy follows our DFT code's search for lower electronic states, magnetic ones included. The reference is a perfect supercell of 768 atoms with the same length along the line. Forces are under 0.02 eV/Å, at the k-point (¼, ¼, ¼). Charged cells have Kumagai and Oba's correction, with r²SCAN's static permittivity (a mean of 10.0), and the two cells are aligned by the potential at the atoms farthest from the cores. A charge counts only where our own test finds its carriers bound to the defect, and not spread through the cell or along a core. A carrier that only a hybrid's own relaxation would trap is missed.", "search": "At the core the learned potential PET-MAD made 58 relaxations, from unlike sites and from random leaps. At each charge of the main search another learned potential relaxed 38 starts. DFT relaxed 20 structures: the lowest of those and some sites picked for their strain or bonding, and at other charges its own lowest and some with a bond opened. The perfect crystal was searched likewise, with 6 in DFT.", "known_errors": "This kind of calculation missed its small check against measurements. In Si, r²SCAN binds neutral O 44% and neutral B 90% more strongly than measured, and neutral Au 53% more weakly, though measurements average over sites. A weaker check of sites, mostly against images of nitride alloys, passed with 9 of 10: in eight cases in GaN, AlN and diamond (four from one experiment) r²SCAN puts the solute on the observed side of the core, as its size alone would, and in GaN it picks the dislocation that gathers more Al, but not the one that gathers more Mg. Binding energies in other hosts, and the charge levels, are unchecked. In 15 repeats, a cell with 1.8 times the atoms changed r²SCAN's binding by 0.025 eV (3%) on average, and by up to 0.08 eV (20%) for a charged dopant in GaAs. In 5, a longer line changed it by 0.016 eV (1%) on average. In 29 random cases, two searches from different seeds, one twice as wide and neither with exchanges of atoms, gave main values within 0.05 eV in 25. For a vacancy and an interstitial in SiC they differed by 0.6 and 0.7 eV (19 and 66%). In 6 cases the energy at some charge differed by over 0.1 eV, so the other charges and the levels are less sure. On 67 bindings in 14 semiconductors, r²SCAN in VASP differed by 0.024 eV (2%) on average, and at most by 0.18 eV (43%), for Cu in InP. That leaves out five in which VASP ended in another spin state, and those in which it gave no value. In 58 tests of r²SCAN, PBEsol and RPBE on small cells, these settings gave forces within 0.5% of those at 600 eV with the default cores.", "doubts": ["Some of these results are doubtful; see the notes after them."], "charge": {"at_the_core": 0, "in_the_perfect_crystal": -1}, "binding_energy_eV": {"r²SCAN": 0.65, "HSE06": 0.79, "dielectric-dependent r²SCAN hybrid": 0.73}, "by_charge": {"+3": {"r²SCAN at the core": "changes the other dislocation's bonds, probably by passing carriers to it", "r²SCAN in the perfect crystal": "not calculated"}, "+1": {"r²SCAN at the core": "3 C at 1.95–2.01 Å, 0.0 μB", "r²SCAN in the perfect crystal": "leaves holes in a band"}, "0": {"r²SCAN at the core": "3 C at 1.96–2.02 Å, 1.0 μB", "r²SCAN in the perfect crystal": "leaves holes in a band"}, "−1": {"r²SCAN at the core": "4 C at 2.00–2.15 Å, 0.0 μB", "r²SCAN in the perfect crystal": "4 C at 1.97–1.98 Å, 0.0 μB", "binding_eV": {"r²SCAN": 0.66, "HSE06": 0.68}}}, "charge_levels": {"about": "Transitions between the charges that count, in eV above the perfect crystal's valence edge, so with no shallow, hydrogen-like ones. HSE06 has only the charges that r²SCAN makes stable in or near its gap, at the core or in the crystal. The core's are given only within the window in which the clean core stays neutral, as judged by the clean array's bands and by opening a bond to trap two carriers.", "r²SCAN": {"crystal's_gap": 2.61, "in_the_perfect_crystal": "none found", "window": [0.57, 1.74], "at_the_core": {"+1/0": 0.94}, "binding_eV_with_the_Fermi_level_at_the_window's_ends": [1.75, 0.66]}, "HSE06": {"crystal's_gap": 3.14, "in_the_perfect_crystal": "none found", "window": [0.59, 2.27], "at_the_core": {"+1/0": 1.38}, "binding_eV_with_the_Fermi_level_at_the_window's_ends": [2.56, 0.68]}}, "by_place": {"about": "r²SCAN's binding at each unlike place that it relaxed, with the charge −1 there and in the perfect crystal. The crystal has hexagonal and cubic sites, and the reference is the lower, so a place of the other sort includes their difference.", "columns": ["x from the core's middle (Å)", "y", "the clean site's volume (% over the crystal's)", "nearest atoms", "binding (eV)"], "rows": [[2.9, -2.0, 13.1, "4 C at 2.00–2.15 Å", 0.66], [1.9, 0.8, 13.7, "4 C at 2.02–2.10 Å", 0.58], [2.2, 0.9, 13.7, "3 C at 1.96–2.02 Å", 0.38], [-0.8, 1.5, 11.2, "3 C at 1.94–2.02 Å", 0.34], [-8.5, -8.2, 0.4, "4 C at 1.97–1.98 Å", -0.04, "between the dislocations"], [-1.1, -0.7, 12.9, "3 C + 1 Si at 1.96–2.32 Å", -0.29], [-1.4, -5.4, -5.7, "4 C at 1.92–1.98 Å", -0.34], [0.3, -2.7, 15.4, "3 C + 1 Si at 1.94–2.30 Å", -0.63]]}, "structures_in_r²SCAN": {"about": "Of the main states. Atoms are given in Å from the guest, with z along the line, and at the core y normal to (0001). The crystal's nearest neighbours are 1.89 Å apart. A Löwdin charge depends on its basis, and suits only a comparison of the two places.", "clean_core": {"period_ang": 3.08, "in_6.16_ang_of_line": {"rings_of_3_4_5_or_7_atoms": {"5": 6, "7": 10}, "atoms_without_their_four_usual_neighbours": {"Si bonded to 3 C and 1 Si": 8}}, "shortest_and_longest_bonds_ang": {"Si–C": [1.82, 2.07], "Si–Si": [2.26, 2.51]}, "least_and_greatest_bond_angle_deg": [85, 136]}, "at_the_core": {"ang_from_the_core's_middle": 2.4, "side": "away from the extra half-plane (stretched)", "clean_site's_Voronoi_volume_percent_over_the_crystal's": 13.7, "clean_site's_neighbours": {"C": 4}, "electron's_potential_energy_at_the_clean_site_over_the_far_atoms'_eV": -0.33, "nearest_atoms": "3 C at 1.96–2.02 Å", "ang_off_its_site": 0.34, "host_atoms_that_moved_over_0.3_bonds": 2, "Lowdin_charge_e": 0.85, "moment_added_to_the_cell_muB": 1.0, "atoms": ["Al 0.00 0.00 0.00", "C 0.64 -0.91 1.61", "C 0.61 -0.91 -1.63", "C -0.18 2.01 0.01", "Si 2.50 -0.24 1.55", "Si 2.49 -0.24 -1.57", "Si 1.68 2.46 0.01", "Si -0.26 -0.07 3.07", "Si -0.30 -0.06 -3.09", "Si -0.98 2.76 -1.53", "Si -0.97 2.76 1.57", "Si 0.68 -2.90 -1.55", "Si 0.68 -2.90 1.56"]}, "in_the_perfect_crystal": {"nearest_atoms": "4 C at 1.97–1.98 Å", "ang_off_its_site": 0.0, "host_atoms_that_moved_over_0.3_bonds": 0, "Lowdin_charge_e": 0.83, "moment_added_to_the_cell_muB": 0.0, "charge_correction_eV": 0.08, "atoms": ["Al 0.00 0.00 0.00", "C -0.93 -0.66 1.61", "C -0.93 -0.66 -1.61", "C 1.86 -0.66 0.00", "C 0.00 1.98 0.00", "Si -0.02 -0.01 3.07", "Si -0.02 -0.01 -3.07", "Si 2.67 -0.01 1.53", "Si 2.67 -0.01 -1.53", "Si -2.66 -0.01 1.55", "Si -2.66 -0.01 -1.55", "Si 1.76 2.52 0.00", "Si -0.88 2.52 1.53", "Si -0.88 2.52 -1.53", "Si 1.79 -2.51 0.00", "Si -0.90 -2.51 1.55", "Si -0.90 -2.51 -1.55"]}}, "notes_on_the_results": {"doubts": ["With the guest replaced by Si again, the dislocation relaxed up to 0.34 eV below the clean cell in r²SCAN. In every method such a fall is taken off the binding of each state whose core has changed in that way, which for the main one is 0.34 eV in r²SCAN, 0.34 eV in HSE06 and 0.41 eV in the dielectric-dependent r²SCAN hybrid. A state that is only about halfway there is unsure by the whole fall, and a level includes any difference between its two charges' falls."]}, "run_times": ["r²SCAN relaxation of the host alone in the dipole's cell, with a search for lower electronic states, in our DFT code (720 atoms): 504 s on 16 vCPUs (AMD EPYC).", "a search of a defect's sites and shapes, with the learned potential PET-MAD, 2 runs (720 to 768 atoms): 285 to 434 s each on 16 vCPUs (AMD EPYC).", "r²SCAN relaxation of the defect in the dipole's cell, with a search for lower electronic states, in our DFT code, 20 runs (720 atoms): 24 to 92 s each on one H100.", "relaxations with a learned potential, and not DFT, 7 runs (720 to 768 atoms): 5 to 19 s each on one shared H100.", "r²SCAN relaxation of the host after the guest has left, in the dipole's cell, with a search for lower electronic states, in our DFT code, 5 runs (720 atoms): 26 to 40 s each on one H100.", "HSE06 single point of the defect in the dipole's cell, with a search for lower electronic states, in our DFT code, 3 runs (720 atoms): 42 to 45 s each on one H100.", "HSE06 single point of the host alone in the dipole's cell, with a search for lower electronic states, in our DFT code (720 atoms): 39 s on one H200.", "HSE06 single point of the host after the guest has left, in the dipole's cell, with a search for lower electronic states, in our DFT code (720 atoms): 42 s on one H100.", "r²SCAN relaxation of carriers that the clean core traps, in the dipole's cell, with a search for lower electronic states, in our DFT code, 2 runs (720 atoms): 547 to 781 s each on 16 vCPUs (AMD EPYC).", "HSE06 single point of carriers that the clean core traps, in the dipole's cell, with a search for lower electronic states, in our DFT code (720 atoms): 39 s on one H200.", "dielectric-dependent r²SCAN hybrid single point of the defect in the dipole's cell, with a search for lower electronic states, in our DFT code (720 atoms): 64 s on one H100.", "dielectric-dependent r²SCAN hybrid single point of the host alone in the dipole's cell, with a search for lower electronic states, in our DFT code (720 atoms): 57 s on one H200.", "dielectric-dependent r²SCAN hybrid single point of the host after the guest has left, in the dipole's cell, with a search for lower electronic states, in our DFT code (720 atoms): 57 s on one H100.", "r²SCAN relaxation of the host alone in the perfect supercell, with a search for lower electronic states, in our DFT code (768 atoms): 617 s on 16 vCPUs (AMD EPYC).", "r²SCAN relaxation of the defect in the perfect supercell, with a search for lower electronic states, in our DFT code, 6 runs (768 atoms): 24 to 40 s each on one H100.", "HSE06 single point of the defect in the perfect supercell, with a search for lower electronic states, in our DFT code (768 atoms): 46 s on one H100.", "HSE06 single point of the host alone in the perfect supercell, with a search for lower electronic states, in our DFT code (768 atoms): 44 s on one H200.", "dielectric-dependent r²SCAN hybrid single point of the defect in the perfect supercell, with a search for lower electronic states, in our DFT code (768 atoms): 66 s on one H100.", "dielectric-dependent r²SCAN hybrid single point of the host alone in the perfect supercell, with a search for lower electronic states, in our DFT code (768 atoms): 69 s on one H200."]}